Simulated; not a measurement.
{"formula": "CeFeF6", "space_group": "Fm-3m", "property": "effective masses", "method": {"name": "r²SCAN+U without spin–orbit coupling or phonons, as the bare bands' conductivity masses, averaged over each edge's carriers at 300 K", "program": "The DFT code and BoltzTraP2 26.3.1"}, "notes": ["The distance to the next band is the least at one k-point, among the states within 0.1 eV of the edge.", "A density-of-states mass is that of one band with both spins which would hold as many carriers.", "The moments are held in their order, which a real crystal may have lost at 300 K. Another order, even of nearly the same energy, can halve or double a heavy mass.", "Values are capped at 50 mₑ. A heavier mass is only rough, and the interpolation's noise can make it far too light.", "These masses can depend strongly on the U, and with the same U two codes differed by a quarter in one of our tests. Real carriers in such a crystal may hop as small polarons, which are left out.", "The remaining notes are on the crystal's structure and ground state.", "In our tests on five chlorides and bromides, the gap in r²SCAN with a U was up to 1.5 eV too narrow. We have tested no fluoride, whose gap may be several eV too narrow.", "r²SCAN+U can choose the wrong magnetic order, or give one to a crystal that really has none."], "caution": "Some of these results are doubtful; see the notes after them.", "structure": {"cell": {"a": 8.486}, "sites": [["Ce", "4a", 0, 0, 0], ["Fe", "4b", 0.5, 0.5, 0.5], ["F", "24e", 0.2717, 0, 0]], "relaxed_in": "r²SCAN+U (U = 1 eV on Ce and 2.5 eV on Fe)", "starting_structure": "a calculated one from the Alexandria database"}, "values": {"electron_mass_mₑ": 11, "electron_density_of_states_mass_mₑ": 19, "effective_density_of_conduction_states_at_300_K_per_cm3": 2e+21, "conduction_bottom_at": "Γ", "distance_to_the_next_conduction_band_of_its_spin_eV": 0.0, "distance_to_the_conduction_bottom_of_the_other_spin_eV": 1.88, "hole_mass_mₑ": "over 50", "hole_density_of_states_mass_mₑ": 38, "effective_density_of_valence_states_at_300_K_per_cm3": 5.9e+21, "valence_top_at": "W", "distance_to_the_next_valence_band_of_its_spin_eV": "over 3", "distance_to_the_valence_top_of_the_other_spin_eV": "over 3"}, "ground_state": {"method": "r²SCAN+U", "program": "dft", "energy_above_hull_meV_per_atom": 80, "magnetic_order": "ferromagnetic"}, "notes_on_the_results": {"notes": ["Three bands of one spin meet at the conduction bottom, to within 5 meV.", "Holes, whose edge lies at W: 3100 mₑ in all directions. Their density-of-states mass, that of one band with both spins which would hold as many carriers as all their valleys do, is 38.1 mₑ. At the edge's own wavevector, the next band of its spin lies 3.80 eV lower. Among the states within 0.1 eV of the edge, that vertical distance falls to about 3.54 eV. The other spin's edge lies about 4.38 eV lower.", "The gap of these bands, 0.40 eV, is well under HSE06's, 2.11, but HSE06 can overstate the gaps of such compounds, so either may be the nearer.", "The real crystal may be a metal, without these band edges.", "The conduction band may be cerium's 4f, which r²SCAN misplaces."], "on_the_method": {"known_error": "We have no test on magnets or on bands as narrow as its electrons' and holes', whose masses depend strongly on the functional and the U, and whose real carriers often hop as small polarons."}}, "run_times": {"this_property": ["r²SCAN+U single point with band energies, 3 runs (8 atoms, 8×8×8 k-mesh, spin-polarised): from 24 s (bands at 7 k-points) to 48 s (bands at 20 k-points) on 4 vCPUs (Intel Xeon), summing to 1.9 min.", "r²SCAN+U single point with band energies, 3 runs (8 atoms, 8×8×8 k-mesh, spin-polarised): from 7 s (bands at 112 k-points) to 31 s (bands at 320 k-points) on 16 vCPUs, summing to 52 s.", "BoltzTraP2, band interpolation and Boltzmann transport (8 atoms, 4 bands, 103 irreducible k-points): 6 s on 4 vCPUs (Intel Xeon).", "Together these used 22 vCPU-minutes."]}}